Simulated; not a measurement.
{"formula": "Li2PbGeS4", "space_group": "I-42m", "property": "electronic permittivity and Born charges", "method": {"name": "HSE06 perturbation theory, with the ions held, on the structure from r²SCAN", "program": "dft", "known_error": "In our tests of HSE06 on 19 crystals without moments, the electronic permittivity was typically 2% from the measured one, and at worst 35% too low."}, "notes": ["The indices and the reflectance, at normal incidence, hold well below the gap and above the vibrations, and the polarisability is by Clausius and Mossotti's relation. A single permittivity is a mean over directions, and the single index and the reflectance follow from the mean electronic permittivity. The principal indices are listed lowest first, and the birefringence is their spread.", "Tensors have x along a and y in the plane of a and b, and a Born tensor is that of the atom at its site's listed position, with a row for each direction of the field.", "The structure's stability wasn't tested in HSE06.", "The values leave out spin–orbit coupling.", "The remaining notes are on the crystal's structure and ground state.", "The gap in r²SCAN is typically 20 to 30% too narrow, by our tests.", "With spin–orbit coupling a gap in r²SCAN is usually too narrow, so it needn't be nearer the real one than the gap without."], "values": {"electronic_permittivity": 6.43, "refractive_index": 2.54, "principal_refractive_indices": [2.532, 2.532, 2.546], "birefringence": 0.014, "reflectance_below_the_gap": 0.189, "electronic_polarisability_Å3_per_formula_unit": 25.8, "electronic_permittivity_tensor": [[6.41, 0, 0], [0, 6.41, 0], [0, 0, 6.48]], "born_charges_e": [{"site": "Li", "mean": 1.06, "tensor": [[1.21, 0.17, 0], [-0.17, 1.21, 0], [0, 0, 0.75]]}, {"site": "Pb", "mean": 4.31, "tensor": [[4.2, 0, 0], [0, 4.2, 0], [0, 0, 4.52]]}, {"site": "Ge", "mean": 2.94, "tensor": [[2.91, 0, 0], [0, 2.91, 0], [0, 0, 2.99]]}, {"site": "S", "mean": -2.34, "tensor": [[-2.39, -0.93, -0.28], [-0.93, -2.39, -0.28], [-0.15, -0.15, -2.25]]}]}, "structure": {"cell": {"a": 6.523, "c": 7.872}, "sites": [["Li", "4d", 0, 0.5, 0.25], ["Pb", "2a", 0, 0, 0], ["Ge", "2b", 0, 0, 0.5], ["S", "8i", 0.197, 0.197, 0.3388]], "relaxed_in": "r²SCAN", "starting_structure": "a measured one from the Crystallography Open Database"}, "ground_state": {"method": "r²SCAN", "program": "dft", "energy_above_hull_meV_per_atom": 0, "magnetic_order": "none"}, "run_times": {"this_property": ["HSE06 single point (8 atoms, 3×3×3 k-mesh): 8 s on 16 vCPUs (AMD EPYC).", "HSE06 DFPT permittivity and Born charges with their ground state (8 atoms, 3×3×3 k-mesh, 6×6×6 k-mesh for the field's response in a reduced basis, 8×8×8 k-mesh for the sum of the electric susceptibility, 2×2×2 k-mesh for the exact exchange in that response): 7.2 min on 16 vCPUs (AMD EPYC).", "Together these used 2.0 vCPU-hours."]}}